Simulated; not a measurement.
{"formula": "Sr2Pt2O7", "space_group": "Fd-3m", "property": "plasma frequency and Fermi velocity", "method": {"name": "r²SCAN", "program": "The DFT code and BoltzTraP2 26.3.1", "known_error": "In our tests on 28 metals, its plasma frequencies missed the measured ones by 13% in the median and were mostly too high, most of all in the magnets Fe and FeSn, at 1.7 and 2.6 times the measured."}, "notes": ["BoltzTraP2 interpolated the bands from 198 irreducible k-points. The sums over the Fermi surface are at 300 K, without spin–orbit coupling, averaged over magnetic domains. The plasma frequency is Drude's, unscreened. All electrons are taken to have one mean free path λ, which isn't calculated. Correlations that make electrons heavier are left out.", "These are the figures of the magnetic order that is given, and can change much with that order.", "The remaining notes are on the crystal's structure and ground state.", "Without a U, r²SCAN can turn an insulating oxide or halide with moments into a metal.", "r²SCAN can give a metal moments that are too large, or that the real one lacks, and can choose the wrong order."], "caution": "The crystal's structure or ground state is in some doubt; see the notes after the results.", "structure": {"origin_choice": 2, "cell": {"a": 10.481}, "sites": [["Sr", "16c", 0, 0, 0], ["Pt", "16d", 0.5, 0.5, 0.5], ["O", "8a", 0.125, 0.125, 0.125], ["O", "48f", 0.4268, 0.125, 0.125]], "relaxed_in": "r²SCAN", "starting_structure": "a calculated one from the Alexandria database"}, "values": {"plasma_frequency_eV": 1.15, "rms_fermi_velocity_1e5_m_per_s": 1.87, "resistivity_times_mean_free_path_1e-16_ohm_m2": 75.0, "spin_polarisation_of_current_percent": -99}, "ground_state": {"method": "r²SCAN", "program": "dft", "energy_above_hull_meV_per_atom": 64, "magnetic_order": "ferromagnetic"}, "notes_on_the_results": {"notes": ["The mean plasma frequency is 0.07 eV for the majority spin and 1.15 eV for the minority spin, which add in squares. In these sums the two spins have 0.01 and 0.19 states per eV and atom, with root-mean-square velocities of 0.61 and 1.89 × 10⁵ m/s. With one relaxation time, the current's spin polarisation is 99%, in favour of the minority spin.", "The remaining notes are on the crystal's structure and ground state.", "A distortion to a lower symmetry shifts atoms by up to 0.08 Å, which is averaged out in the structure that is given.", "Spin–orbit coupling takes the ground state's density of states at the Fermi level from 0.22 to 0.45 per eV per atom."]}, "run_times": {"this_property": ["r²SCAN single point with band energies, 5 runs (22 atoms, 7×7×7 k-mesh, spin-polarised): from 27 s (bands at 44 k-points) to 62 s (bands at 320 k-points) on 16 vCPUs (AMD EPYC), summing to 3.8 min.", "BoltzTraP2, band interpolation and Boltzmann transport, 3 runs (22 atoms, 13 bands): from 4 s (85 irreducible k-points) to 6 s (198 irreducible k-points) on 4 vCPUs (Intel Xeon), summing to 15 s.", "Together these used 61 vCPU-minutes."]}}